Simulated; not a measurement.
{"formula": "Cu2InAlSeS3", "space_group": "P1", "property": "lattice thermal conductivity", "of": {"temperature_K": 300}, "method": {"name": "the phonons' Boltzmann equation with three-phonon, four-phonon and isotope scattering, and wave-like tunnelling between branches, on forces from r²SCAN", "program": "The DFT code, phono3py 4.13 and FourPhonon 1.3, with our own scripts for the force constants", "known_error": "In our test of r²SCAN near 300 K on 44 crystals that are bonded in three dimensions, it lay typically 13% above single crystals' measured values and 50% above polycrystals', and one in ten was off by a factor of 2."}, "notes": ["In and Al are ordered here on sites with like surroundings, over which a real sample may mix them at random. The conductivity is the ordered model's. Scattering by disorder is left out, so the disordered alloy's may be several times lower, above all where it mixes unlike masses.", "The conductivity is a mean over directions, for the perfect lattice as it is at 0 K, whether or not that survives to this temperature.", "The force constants were fitted to the forces in 296 randomly displaced supercells, with Born charges found by perturbation theory with r²SCAN.", "The strongest bonds set the cubic forces' share, which says little of a loosely held atom.", "The carriers' medians are weighted by the heat that each mode carries, and that of the free path needn't be the product of the other two. These medians follow whichever modes still carry the heat, so more scattering can raise them.", "Branches are counted from the lowest at each wavevector.", "The phonons' mesh has 1,521 wavevectors, and a listed mode's share of the heat is that of all its equivalent wavevectors together. The modes nearest Γ also stand for the longer waves that the mesh misses, so their shares, and those of the lowest frequencies, depend on the mesh.", "Tunnelling between branches is in the conductivity, and is left out of the shares of the heat and of the medians.", "The grains' walls are taken to scatter every phonon. The values by axis within one grain have the bulk crystal's tunnelling.", "An element's sites are numbered in the order in which the structure lists them.", "Wavevectors q are in the reciprocal axes of the conventional cell.", "The remaining notes are on the crystal's structure and ground state.", "r²SCAN puts Cu's and Ag's filled d levels too high, so such a compound's gap is typically 0.6 to 1.1 eV too narrow, and can close."], "values": {"conductivity_W_per_m_K": 5.6, "conductivity_by_axis_W_per_m_K": {"a": 5.7, "b": 5.5, "c": 5.5}, "principal_conductivities_W_per_m_K": [5.3, 5.6, 5.9], "isotopically_pure_conductivity_W_per_m_K": 5.6, "conductivity_in_100_nm_grains_W_per_m_K": 2.3, "conductivity_by_axis_within_one_100_nm_grain_W_per_m_K": {"a": 2.4, "b": 2.3, "c": 2.3}, "frequency_below_which_heat_is_carried_in_100_nm_grains_cm-1": {"50%": 45, "90%": 69}, "percent_of_heat_by_the_lowest_three_branches_in_100_nm_grains": 90, "lattice_thermal_diffusivity_mm2_per_s": 3.1, "isochoric_heat_capacity_MJ_per_m3_K": 1.83, "heat_carriers": {"median_free_path_nm": 170, "median_speed_km_per_s": 2.6, "median_lifetime_ps": 57, "percent_of_heat_capacity_that_carries_half_the_heat": 0.31}, "frequency_below_which_heat_is_carried_cm-1": {"50%": 33, "90%": 57}, "percent_of_heat_by_frequency_cm-1": {"0 to 20": 22, "20 to 30": 21, "30 to 40": 24, "40 to 50": 15, "50 to 60": 11, "60 to 70": 3, "over 70": 4}, "percent_of_heat_by_branch": {"1": 43, "2": 31, "3": 22, "4": 0, "5": 0, "6": 1, "7 to 24": 2}, "modes_that_carry_the_most_heat": [{"branch": 1, "at": "q = (0, 1/13, 0)", "equivalent_wavevectors": 2, "frequency_cm-1": 12, "speed_km_per_s": 2.9, "lifetime_ps": 360, "percent_of_heat": 3.1}, {"branch": 1, "at": "q = (1/13, 0, −1/13)", "equivalent_wavevectors": 2, "frequency_cm-1": 12, "speed_km_per_s": 2.9, "lifetime_ps": 350, "percent_of_heat": 2.9}, {"branch": 3, "at": "q = (1/13, 0, −1/13)", "equivalent_wavevectors": 2, "frequency_cm-1": 26, "speed_km_per_s": 5.0, "lifetime_ps": 110, "percent_of_heat": 2.8}, {"branch": 3, "at": "q = (0, 1/13, 0)", "equivalent_wavevectors": 2, "frequency_cm-1": 26, "speed_km_per_s": 5.0, "lifetime_ps": 110, "percent_of_heat": 2.7}, {"branch": 3, "at": "q = (0, 1/13, −1/9)", "equivalent_wavevectors": 2, "frequency_cm-1": 33, "speed_km_per_s": 4.9, "lifetime_ps": 80, "percent_of_heat": 2.2}, {"branch": 2, "at": "q = (1/13, −1/13, 4/117)", "equivalent_wavevectors": 2, "frequency_cm-1": 20, "speed_km_per_s": 3.3, "lifetime_ps": 170, "percent_of_heat": 1.9}, {"branch": 2, "at": "q = (1/13, 0, −1/13)", "equivalent_wavevectors": 2, "frequency_cm-1": 16, "speed_km_per_s": 3.0, "lifetime_ps": 210, "percent_of_heat": 1.9}, {"branch": 3, "at": "q = (0, 0, 1/9)", "equivalent_wavevectors": 2, "frequency_cm-1": 32, "speed_km_per_s": 4.6, "lifetime_ps": 78, "percent_of_heat": 1.8}], "heat_capacity_weighted_anharmonic_linewidth_percent_of_frequency": 3.5, "cubic_forces_at_classical_thermal_displacements_percent_of_harmonic": 21, "four_phonon_percent_of_heat_carrying_phonons_scattering": 13, "tunnelling_percent_of_conductivity": 2}, "structure": {"cell": {"a": 5.475, "b": 5.48, "c": 6.693, "alpha": 113.85, "beta": 114.16, "gamma": 90.2}, "sites": [["Cu", "1a", 0, 0, 0], ["Cu", "1a", 0.2052, 0.7333, 0.4714], ["In", "1a", 0.7319, 0.26, 0.4843], ["Al", "1a", 0.4743, 0.516, 0.9921], ["Se", "1a", 0.5916, 0.1204, 0.7517], ["S", "1a", 0.1283, 0.6495, 0.753], ["S", "1a", 0.3371, 0.392, 0.2228], ["S", "1a", 0.8527, 0.8568, 0.2224]], "relaxed_in": "r²SCAN", "starting_structure": "a calculated one from the Open Quantum Materials Database"}, "ground_state": {"method": "r²SCAN", "program": "dft", "energy_above_hull_meV_per_atom": 25, "magnetic_order": "none"}, "notes_on_the_results": {"notes": ["The direction of the lowest principal value lies 30° from the normal to a and c.", "The conductivity would be 16% higher without four-phonon scattering, and unchanged in the relaxation-time approximation.", "Our own correction for the longest sound waves, which phono3py's mesh samples poorly, gives 17% of the conductivity.", "Tunnelling isn't calculated again for the mean values without four-phonon scattering, with one isotope of each element and in grains, but is held at 0.10 W/(m K).", "By the fitted force constants, the lowest optical mode at Γ is 69 cm⁻¹, with 62% of its kinetic energy on Cu (37% on Cu1 and 25% on Cu2), 17% on In and 12% on Se; and the lowest mode of the waves that double the cell, at q = (1/2, 1/2, 0), is 54 cm⁻¹, with 49% of its kinetic energy on In, 22% on Se and 20% on Cu (13% on Cu2).", "A separate calculation of its harmonic spectrum, by frozen waves, found no imaginary mode at its own wavevectors."]}, "run_times": {"this_property": ["Drawing of randomly displaced supercells: 2 s on 4 vCPUs (AMD EPYC).", "r²SCAN single point, 98 runs: from 10 s (40 atoms, 9 k-points) to 31 s (40 atoms, 24 k-points) on 16 vCPUs, summing to 24 min.", "r²SCAN single point, 202 runs: from 16 s (24 atoms, 9 k-points) to 44 s (40 atoms, 2×2×2 k-mesh) on 4 vCPUs (AMD EPYC), summing to 94 min.", "r²SCAN DFPT permittivity and Born charges with their ground state (8 atoms, 150 k-points, 448-point k-mesh for the density and further k-points of its own for the field's response): 2.0 min on 16 vCPUs (AMD EPYC).", "phono3py and FourPhonon, phonon Boltzmann transport with three-phonon scattering and randomly sampled four-phonon processes, after a fit of force constants to given forces (8 atoms, 1,521 three-phonon q-points): 11 min on 16 vCPUs (Intel Xeon).", "Together these used 16 vCPU-hours."]}}